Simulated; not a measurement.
{"defect": "N in place of O", "place": "8.9 Å from the electrode's outer plane at interface 1, in the amorphous SiO₂", "stack": "amorphous SiO₂ between Mo(110) electrodes with 1.8 more O per nm²", "series": ["N in place of O, in a stack of amorphous SiO₂ between Mo(110) electrodes with 1.8 more O per nm², by its depth", "Impurities in place of O in the middle of the oxide, in a stack of amorphous SiO₂ between Mo(110) electrodes with 1.8 more O per nm², by the element", "N in place of O in the middle of the oxide, for amorphous SiO₂ between electrodes, by the electrode"], "model": "The clean cell has 210 atoms and an area of 112 Å², with sides of 10.3 and 10.9 Å. It repeats the electrode and the oxide with no vacuum, so it's a shorted capacitor with two interfaces, whose outer planes of metal are 19.5 Å apart. The electrode is 5 atomic planes of bcc Mo(110). It has r²SCAN's lattice. The oxide has 2 O atoms beyond its formula for each interface. The learned potential PET-MAD melted the oxide and cooled it over 19 ps to its bulk's density, with springs that kept the electrode whole, the silica fully bonded and the layers from mixing. r²SCAN took the lowest of 2 such stacks, tried 14 local disturbances on it (none of the last round lowered it by over 0.06 eV), and relaxed its atoms and period. It is one model, and a real interface has many structures. A barrier comes from a straight line through the oxide's inner potentials, extended towards the metal, though in a glass they can bend. ", "method": "Plane-wave PAW DFT, with waves that fade out about a cutoff of 510 eV and end at 561, a shifted 2×2×1 k-mesh and 0.2 eV of Gaussian smearing, extrapolated to none. The meta-GGA r²SCAN and the screened hybrid HSE06 each relaxed all the atoms, and the meta-GGA LAK is a single point on r²SCAN's structures. Each functional's last run had a search for lower electronic states, and a free spin unless a note says otherwise. A hybrid gives the oxide the widest gap of these, and is the least suited to the metal. The learned potential PET-MAD relaxed 13 starts at this site. r²SCAN relaxed 1 of the resulting forms, and then the lowest with its ions moved as for a higher and a lower charge. HSE06 began from r²SCAN's lowest, from any near rival of another charge, and with those moves if a level lay near the Fermi level. Before r²SCAN's lowest form was chosen, another learned potential relaxed 64 distortions of the best so far, which gave no new form to try. The lattice is the clean stack's. Every formation energy includes r²SCAN's step to a 4×4×1 mesh, which is −0.03 eV. The oxide's band edges are its bulk's in the same functional, lined up by the potential at its inner atoms. A glass's lie in the tails of its bands. The cell is neutral, so any charge on the defect comes from the electrodes, whose Fermi level sets it. Every value is for this cell's 8.9 × 10¹³ defects per cm², with no correction to a lone defect. Inside the oxide that density favours smaller charges, lowers a positive defect's levels and raises a negative one's. No value has vibrations or temperature.", "known_errors": "Against 10 measured barriers for electrons, in stacks with stoichiometric interfaces, HSE06 was 1.34 eV off on average (42% of their size), mostly too low. That failed our check, as it did no better between like cases than predicting no change. Against 8 measured barriers for electrons, in stacks with oxidised interfaces, HSE06 was 0.80 eV off on average (25% of their size), mostly too low. That failed our check, as it did no better between like cases than predicting no change. A defect's shift of the barrier had the measured sign in 9 of 9 cases in HSE06, as a median over sites, though 7 of those medians were under 0.1 eV. No formation energy or size of a shift was checked. Where this model's barriers differ from a real gate's, a defect inside the oxide can take another charge there, and its energy differs by about its charge times that. In r²SCAN, doubling the cell's area (at one k-point) lowered the formation energies of charged defects inside the oxide by 0.07 to 0.21 eV in HfO₂ (four cases, averaging 3.5% of their mean size) and by 0.4 to 0.5 eV in SiO₂ (three, 23%). It moved two in amorphous Al₂O₃ by −0.1 and +0.7 eV, the second of which had rebuilt the small cell's glass, and two at an interface by up to 0.06 eV. A harder search, from other random starts, agreed within 0.02 eV in 22 of 23 sampled cases, and lowered one O vacancy in a glass by 1.4 eV (23%). Both used only PET-MAD. Further starts from another learned potential lowered 5 of 50 cases by over 0.1 eV, by a median of 0.4 eV (19%) and up to 4.8, and the method says whether this case had those. No search annealed, so a lower form can still be missed, above all in a glass.", "notes": ["In HSE06 and r²SCAN the bonding also changed over 5 Å from the defect (Mo70–O208, Mo70–O207, Mo7–O154 and Mo11–O122), which is particular to this model, and the bands' shifts include that dipole. Atoms there moved by up to 0.9 Å, so in another cell the energy could differ by half an eV or more.", "By a continuum model that is good to about a factor of two, with a charge of −1 its periodic copies raise the formation energy by roughly 0.3 eV, against a lone defect's between the same electrodes."], "conventions": "A formation energy exchanges atoms with N₂ molecules and O₂ molecules. Edges and peaks count from the Fermi level, and the near atoms' places from the defect, with z rising through the oxide from interface 1 to 2. The barrier runs from the Fermi level to the oxide's conduction edge, and HSE06's is for its own relaxed stack. The bands' shift fades towards a far electrode because the two are shorted. A peak is one in the density of Kohn–Sham states on the oxide's atoms near the defect, between −5 and +2.8 eV, and isn't a charge transition level. An orbital of both spins that lay wholly on those atoms would count as two states. The defect's charge state counts from the clean site, and is inferred from the count of electrons, the spin and the electrode's gain of Bader electrons, where those agree. Other charge states are given if they were found within 0.7 eV in r²SCAN, or 0.35 in HSE06. The electrode's gain is a tenth to four fifths of the charge, since the oxide's polarisation offsets part of it, and its outer layer can take part.", "the_site_in_the_clean_stack_in_r²SCAN": [{"atom": "O148", "bonds_angstrom": ["Si 1.60", "Si 1.61"], "bader_charge": -1.68}], "formation_energy_eV": {"HSE06": 4.55, "LAK": 4.38, "r²SCAN": 4.51}, "inferred_charge_state": {"HSE06": "−1", "LAK": "−1", "r²SCAN": "−1"}, "electron_barrier_of_the_clean_interface_eV": {"HSE06": 2.97, "LAK": 2.46, "r²SCAN": 2.7}, "agreement_of_the_functionals": {"formation_energy": "the same sign in all, with a spread of 0.17 eV, or 4% of its mean size"}, "relaxed_structure": {"HSE06": {"bonds_angstrom": {"N211": {"Si140": 1.6, "Si151": 1.6}}, "new_bonds_between_host_atoms_angstrom": {"Mo70–O208": 2.32}, "broken_bonds_angstrom": {"Mo70–O207": 2.64}, "largest_move_of_a_host_atom_angstrom": {"within 5 Å": 0.5, "beyond": 0.86}, "near_atoms_angstrom": {"N211": [0.0, 0.0, 0.0], "Si140": [0.87, -1.0, 0.9], "Si151": [-0.74, 1.41, -0.16], "O100": [-1.73, 1.69, 1.2], "O205": [2.27, -1.47, 0.17], "O147": [-1.74, 1.53, -1.46], "O196": [0.18, -2.48, 1.19], "O126": [1.38, -0.41, 2.38], "O97": [0.25, 2.71, -0.63], "Si84": [-2.77, 1.01, 2.23], "O198": [-2.78, -0.61, 2.37], "O194": [1.71, 1.89, -2.76], "Si109": [0.86, 3.11, -2.06], "Si171": [-3.19, 1.04, -1.87], "Si123": [3.76, -1.02, 0.43], "O93": [3.95, 0.58, 0.28], "O99": [-3.97, 0.52, -0.55]}}, "r²SCAN": {"bonds_angstrom": {"N211": {"Si140": 1.61, "Si151": 1.61}}, "new_bonds_between_host_atoms_angstrom": {"Mo7–O154": 2.25, "Mo11–O122": 2.47}, "largest_move_of_a_host_atom_angstrom": {"within 5 Å": 0.21, "beyond": 0.61}}}, "electrons": {"HSE06": {"oxide_edges_nearest_the_defect_in_the_clean_stack_eV": {"valence": -4.59, "conduction": 2.88}, "those_edges_as_the_layer_of_defects_shifts_them_eV": {"valence": -3.43, "conduction": 4.05}, "peaks_that_it_adds_in_that_gap": [{"eV": -0.79, "state": "filled", "states_on_the_near_atoms": 3.9, "mostly_on": ["N211"]}], "bader_electrons_gained_by_the_electrode": -0.45, "bader_charges": {"N211": -2.33, "Si140": 3.3, "Si151": 3.29}, "their_changes_from_the_clean_stack": {"Si140": -0.05, "Si151": -0.06}, "spin_on_the_near_atoms_muB": 0.0, "shift_of_the_oxide's_bands_eV_by_distance_from_that_interface": {"4 Å": 0.25, "7 Å": 0.91, "10 Å": 1.2, "13 Å": 0.88, "16 Å": 0.33}}, "LAK": {"oxide_edges_nearest_the_defect_in_the_clean_stack_eV": {"valence": -3.82, "conduction": 2.4}, "those_edges_as_the_layer_of_defects_shifts_them_eV": {"valence": -2.73, "conduction": 3.49}, "peaks_that_it_adds_in_that_gap": [{"eV": -0.54, "state": "filled", "states_on_the_near_atoms": 3.0, "mostly_on": ["N211"]}], "bader_electrons_gained_by_the_electrode": -0.36, "bader_charges": {"N211": -2.31, "Si140": 3.35, "Si151": 3.34}, "their_changes_from_the_clean_stack": {"Si140": -0.04, "Si151": -0.05}, "spin_on_the_near_atoms_muB": 0.1, "shift_of_the_oxide's_bands_eV_by_distance_from_that_interface": {"4 Å": 0.34, "6 Å": 0.86, "10 Å": 1.08, "13 Å": 0.7, "16 Å": 0.28}}, "r²SCAN": {"oxide_edges_nearest_the_defect_in_the_clean_stack_eV": {"valence": -3.72, "conduction": 2.64}, "those_edges_as_the_layer_of_defects_shifts_them_eV": {"valence": -2.67, "conduction": 3.69}, "peaks_that_it_adds_in_that_gap": [{"eV": -0.55, "state": "filled", "states_on_the_near_atoms": 3.0, "mostly_on": ["N211"]}], "bader_electrons_gained_by_the_electrode": -0.35, "bader_charges": {"N211": -2.27, "Si140": 3.32, "Si151": 3.31}, "their_changes_from_the_clean_stack": {"Si140": -0.04, "Si151": -0.05}, "spin_on_the_near_atoms_muB": 0.11, "shift_of_the_oxide's_bands_eV_by_distance_from_that_interface": {"4 Å": 0.32, "6 Å": 0.83, "10 Å": 1.05, "13 Å": 0.67, "16 Å": 0.26}}}, "run_times": ["search of the defect's forms with the learned potential PET-MAD (210 atoms): 239 s on 16 vCPUs (AMD EPYC).", "relaxation with r²SCAN, 5 runs (210 atoms): 91 to 1,128 s each on 16 vCPUs (AMD EPYC).", "single point with r²SCAN, 3 runs (210 atoms): 262 to 1,527 s each on 16 vCPUs (AMD EPYC, Intel Xeon).", "relaxations with a learned potential, and not DFT (210 atoms): 11 s on one shared H100.", "single point with r²SCAN (210 atoms): 845 s on 32 vCPUs (Intel Xeon).", "single point with HSE06, 3 runs (210 atoms): 164 to 191 s each on one H200.", "relaxation with HSE06 (210 atoms): 43 s on one H100.", "relaxation with HSE06, 3 runs (210 atoms): 24 to 133 s each on one H200.", "single point with LAK, 2 runs (210 atoms): 802 to 1,260 s each on 16 vCPUs (AMD EPYC)."]}